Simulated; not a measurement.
{"material": "amorphous Sb₂₈Ge₂₄Se₂₅Te₂₃", "nominal_atomic_percent": {"Ge": 24.0, "Sb": 28.0, "Se": 25.0, "Te": 23.0}, "how_its_cells_were_made": "A learned potential (a NEP) cooled 6 melts of about 100 atoms (starting temperature 1200 K) at 0.7 K/ps, under 0.3 GPa, and another, PET-MAD, annealed them. VASP, in r²SCAN+rVV10 without spin, then relaxed each glass's atoms and volume at 0 K. The melts were cooled under a load, which was chosen to bring six trial glasses near their measured densities. So fast a quench leaves more disorder than a real glass has, and the composition may really crystallise or unmix.", "cells": 6, "density": {"method": "The volume that VASP's r²SCAN+rVV10 gave after the learned potential's quench.", "known_error": "It was about 4% under the measured density in 32 chalcogenide glasses and films.", "g_per_cm3": 5.42}, "thermal_conductivity": {"method": "Calculated by the harmonic theory of Allen and Feldman, in r²SCAN+rVV10 without spin, by our plane-wave PAW DFT code. That relaxed each cell's atoms again at its volume, to 0.003 eV/Å, and found its force constants by perturbation theory, at 300 eV and Γ. They were interpolated to 4×4×4 wavevectors, with the long-ranged forces of the Born charges. Those forces are left out in cells 3 and 6, where the filled and empty levels at that k-point, which may be a defect's, lie within 0.5 eV, and the levels there are smeared by 0.05 eV. A mode's diffusivity sums its couplings to the others by the heat flux, and we gave that sum's delta function a Gaussian's standard deviation of 0.32 to 0.34 meV, which is four spacings of the lower half of the modes. The modes have Bose–Einstein statistics, and the structure is frozen at every temperature. Anharmonicity, the long free paths of sound waves, any electrons' heat and a film's interfaces are left out.", "known_error": "It usually reads low, and it failed its check on changes. For about 35 chalcogenide glasses and films at room temperature, it gave a median of about 0.75 of the measured value, and 0.6 to 1.15 for eight in ten. Most bulk selenides read about 0.7, as did Ge₂Sb₂Te₅, the best-measured film, while one laboratory's films and two Te-rich glasses mostly read high. It followed the changes among bulk Ge–Ga–Se glasses, but among like tellurides it did worse than assuming none. Other temperatures are unchecked, and many such glasses soften or crystallise below 600 K.", "numerical_tests": "In tests on about ten chalcogenide cells, another k-point moved the value at 300 K by up to 4%, and the recommended 500 eV by about 1% at most. Leaving out the Born charges' forces lowered it by 2 to 6%. VASP's force constants, with our own sum, gave 7% more in one cell. Twice the atoms moved GeSe₂'s by −1 ± 3%.", "cautions": ["Some of these results are doubtful; see the notes after them."], "at_300_k_w_per_m_k": 0.158, "its_standard_error_over_the_cells": 0.004, "by_cell_at_300_k_w_per_m_k": {"1": 0.163, "2": 0.156, "3": 0.152, "4": 0.156, "5": 0.174, "6": 0.144}, "thermal_diffusivity_at_300_k_mm2_per_s": 0.121, "by_temperature_w_per_m_k": {"100 K": 0.146, "150 K": 0.153, "200 K": 0.156, "250 K": 0.157, "300 K": 0.158, "400 K": 0.158, "500 K": 0.159, "600 K": 0.159}, "notes_on_the_results": {"cautions": ["In cells 3 and 6, some interpolated modes away from Γ are imaginary, and are left out.", "In cell 6, halving or doubling the Gaussian changes the value at 300 K by 13%.", "In cell 6, halving or doubling the Gaussian changes the value at 100 K by 15%."]}}, "minimum_thermal_conductivity": {"method": "Cahill and Pohl's formula, for comparison, with the speeds of sound from Voigt's averages of VASP's r²SCAN+rVV10 elastic constants. For those a learned potential proposed how the ions follow a strain.", "known_error": "It reads high. For about 35 chalcogenides, the value at 300 K was a median 1.3 times the measured one, and 1.1 to 2.1 for eight in ten. Such cells' Young's moduli average about 14% under the measured ones, so the speeds are probably a little low.", "longitudinal_and_transverse_speeds_km_per_s": [2.44, 1.31], "at_300_k_w_per_m_k": 0.28, "at_high_temperature_w_per_m_k": 0.29}, "thermodynamics": {"method": "Our harmonic sums over the same r²SCAN+rVV10 modes of our DFT code, at constant volume.", "known_error": "They weren't checked against measurements. They leave out anharmonicity, expansion, the glass transition and the configurational entropy.", "heat_capacity_j_per_g_k": {"100 K": 0.191, "150 K": 0.218, "200 K": 0.23, "250 K": 0.236, "300 K": 0.239, "400 K": 0.243, "500 K": 0.245, "600 K": 0.246}, "vibrational_entropy_at_300_k_j_per_k_and_mole_of_atoms": 45.1, "zero_point_energy_mev_per_atom": 21.7}, "vibrations": {"method": "Our sums over the same harmonic r²SCAN+rVV10 modes and Allen–Feldman diffusivities of our DFT code, with the cells pooled. A participation ratio is 1 where all atoms share a mode's energy equally.", "known_error": "They weren't checked against measurements. In four cells of various glasses, VASP's wavenumbers agreed within about 5 cm⁻¹ (root mean square). So small a cell describes the lowest band poorly, and overstates a localised mode's participation ratio.", "columns": ["per cent of the modes", "their mean diffusivity in mm²/s", "per cent of the conductivity at 300 K", "their mean participation ratio at Γ", "per cent of the infrared intensity at Γ, by the Born charges of cells 1, 2, 4 and 5"], "by_wavenumber_per_cm": {"0 to 20": [2.4, 0.544, 10.9, 0.37, 0.8], "20 to 40": [9.7, 0.298, 24.5, 0.46, 3.4], "40 to 60": [13.5, 0.208, 23.9, 0.48, 5.9], "60 to 80": [13.7, 0.153, 17.6, 0.48, 8.9], "80 to 100": [10.7, 0.109, 9.8, 0.38, 10.0], "100 to 120": [6.7, 0.066, 3.7, 0.24, 9.6], "120 to 140": [6.5, 0.049, 2.6, 0.2, 9.8], "140 to 160": [8.4, 0.042, 2.9, 0.19, 10.2], "160 to 180": [8.1, 0.031, 2.0, 0.15, 10.2], "180 to 200": [5.5, 0.02, 0.9, 0.11, 8.4], "200 to 220": [5.7, 0.015, 0.7, 0.08, 8.6], "220 to 240": [3.3, 0.009, 0.2, 0.06, 4.8], "240 to 260": [2.6, 0.007, 0.1, 0.05, 3.8], "260 to 280": [2.6, 0.005, 0.1, 0.05, 4.4], "280 to 300": [0.7, 0.002, 0.0, 0.03, 1.1]}}, "dielectric_response": {"method": "Perturbation theory in r²SCAN+rVV10 by our DFT code, on one shifted k-point, with the ions' part from the harmonic modes at Γ. One soft mode can dominate that part in a cell, so these are medians over cells 1, 2, 4 and 5.", "known_error": "These weren't checked against measurements, and defect levels in a quenched cell's gap can inflate them. In 99 chalcogenide cells the electronic constant was a median 6% above that of a method in VASP, and the static one 9%. In cells 1, 2, 4 and 5, the program warned that the k-points may be too few for this response.", "electronic_dielectric_constant": 17.8, "static_dielectric_constant": 36.7, "mean_born_charges_e": {"Ge": 2.17, "Sb": 1.95, "Se": -2.36, "Te": -2.06}}, "run_times": ["r²SCAN+rVV10 relaxation, perturbation theory with a field and Allen–Feldman sums in our DFT code, 4 runs (100 atoms): 1,059 to 1,152 s each on 16 vCPUs (AMD EPYC).", "r²SCAN+rVV10 relaxation, perturbation theory and Allen–Feldman sums in our DFT code, 2 runs (100 atoms): 1,141 to 1,196 s each on 16 vCPUs (AMD EPYC)."]}